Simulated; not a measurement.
{"formula": "Ca2CrTa2O8", "space_group": "P-1", "property": "orbital make-up of the electronic states", "method": {"name": "r²SCAN+U (U = 1 eV on Cr), with Löwdin's projections of the states", "program": "our DFT code", "known_error": "In our tests on eleven compounds of Cr to Ni, VASP's U, which acts on other orbitals than our DFT code's, gave the d states 1 to 9 points more of the valence edge, in one made the lowest empty state another band's, and moved the d states' centre up by up to 0.4 eV and the anion's p down by up to 0.6 in the five where those were compared, while another choice of orbitals often changes a share by 10 to 60% of itself."}, "notes": ["Our DFT code projects the states on free atoms' orbitals, made orthogonal by Löwdin's method, and our own script averages over energy, so counts and shares are approximate.", "A shell's centre is the mean energy of the middle 80% of its filled states, over all its element's atoms, and its marks are the means around their 10% and 90% points. Its count includes its share of the bonds, so a formally empty shell has one too.", "What a shell has below the lowest energy that is counted, as in the 2s bands of N, O and F, is left out, so its count can be short.", "Energies are from the valence-band top, and states are counted down to −12 eV. A shell may have gaps between its marks, so its centre is a mean and needn't be a level. Weight in a distant band can pull a mark far out, and the centre too.", "The U lowers the filled states of the shell that it acts on and raises the empty ones, so these figures depend on its size.", "The shares of the highest filled and the lowest empty state are means over any states that are degenerate with them. Those within 0.3 eV can differ, since a flatter band nearby can outweigh that state.", "The rest of the states lies in shells that aren't named, such as most elements' outer s, or in no orbital, as between the atoms. Most metals' empty p shells aren't projected on, so their neighbours' counts and shares take in part of that weight.", "The empty d shell of Ca is projected on for the shares, and not for the counts.", "The d shell of Ca is wide enough to take in part of the neighbours' states, so its weight in the filled states can be too high.", "These states are calculated without spin–orbit coupling, which would split Ta 5d.", "The remaining notes are on the crystal's structure and ground state.", "In our tests on oxides, the gap in r²SCAN with a U missed measured ones by 0.5 eV on average, and was about as often too wide as too narrow.", "r²SCAN+U can choose the wrong magnetic order, or give one to a crystal that really has none."], "caution": "The crystal's structure or ground state is in some doubt; see the notes after the results.", "structure": {"cell": {"a": 5.346, "b": 6.576, "c": 9.759, "alpha": 105.17, "beta": 90.88, "gamma": 92.28}, "sites": [["Ca", "2i", 0.2476, 0.3768, 0.4145], ["Ca", "2i", 0.2517, 0.9473, 0.5812], ["Cr", "2i", 0.2404, 0.1519, 0.008], ["Ta", "2i", 0.2482, 0.7821, 0.2293], ["Ta", "2i", 0.2619, 0.4992, 0.7671], ["O", "2i", 0.0196, 0.2339, 0.6302], ["O", "2i", 0.0661, 0.498, 0.1448], ["O", "2i", 0.0905, 0.9305, 0.1109], ["O", "2i", 0.1678, 0.6347, 0.6242], ["O", "2i", 0.339, 0.0393, 0.3694], ["O", "2i", 0.4124, 0.2688, 0.8548], ["O", "2i", 0.4631, 0.7252, 0.8666], ["O", "2i", 0.4773, 0.6435, 0.3696]], "relaxed_in": "r²SCAN+U (U = 1 eV on Cr)", "starting_structure": "a calculated one from the Materials Project"}, "values": {"filled_shells": {"Cr 3d": {"electrons_per_atom": 4.3, "centre_eV": -1.27, "lower_mark_eV": -5.0, "upper_mark_eV": 0.0}, "Ta 5d": {"electrons_per_atom": 2.4, "centre_eV": -5.48, "lower_mark_eV": -6.5, "upper_mark_eV": -3.6}, "O 2p": {"electrons_per_atom": 5.0, "centre_eV": -4.13, "lower_mark_eV": -6.2, "upper_mark_eV": -2.5}}, "shares_within_0.3_eV_of_the_valence_band_top_percent": {"Cr 3d": 77, "O 2p": 12, "Ta 5d": 3, "the rest": 8}, "shares_within_0.3_eV_of_the_conduction_band_bottom_percent": {"Ta 5d": 46, "Cr 3d": 35, "O 2p": 10, "Ca 3d": 2, "the rest": 7}, "shares_of_the_highest_filled_state_percent": {"Cr 3d": 76, "O 2p": 12, "Ta 5d": 3, "the rest": 8}, "shares_of_the_lowest_empty_state_percent": {"Cr 3d": 43, "Ta 5d": 39, "O 2p": 9, "Ca 3d": 1, "the rest": 8}}, "ground_state": {"method": "r²SCAN+U", "program": "our DFT code", "energy_above_hull_meV_per_atom": 135, "magnetic_order": "antiferromagnetic"}, "notes_on_the_results": {"notes": ["The remaining notes are on the crystal's structure and ground state.", "The lowest calculated mixture of competing phases rests on the fitted energy of Cr, with which that metal's compounds are usually off by 0.1 eV for each of its atoms, and seldom by over 0.3. Alloys and other metal-rich compounds of Cr are left out in r²SCAN+U, and one of them might lower the mixture.", "The electrons with a U may settle in several states, and this is the lowest that a search found in this cell."]}, "run_times": {"this_property": ["Our DFT code, r²SCAN+U single point with density of states, 2 runs (26 atoms, 60 k-points, 594-point k-mesh for the density of states, spin-polarised): 5.9 to 7.0 min each on 16 vCPUs (AMD EPYC).", "Of these, the runs added for the analysis of the shells (methods run: r²SCAN+U) used 1.9 vCPU-hours.", "Of these, the runs added for the analysis of the band edges (methods run: r²SCAN+U) used 94 vCPU-minutes.", "A calculation may also rest on runs that weren't added for it."]}}